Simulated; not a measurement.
{"formula": "C10H17NO3", "space_group": "P2_1", "property": "effective masses", "method": {"name": "r²SCAN+rVV10 without spin–orbit coupling or phonons, as the bare bands' conductivity masses, averaged over each edge's carriers at 300 K", "program": "The DFT code and BoltzTraP2 26.3.1"}, "notes": ["A carrier's mass is the harmonic mean over directions.", "The distance to the next band is the least at one k-point, among the states within 0.1 eV of the edge.", "Values are capped at 50 mₑ. A heavier mass is only rough, and the interpolation's noise can make it far too light.", "The remaining notes are on the crystal's structure and ground state.", "In a crystal of molecules, the gap in r²SCAN+rVV10 was typically 35 to 45% narrower than by G₀W₀ in our tests."], "caution": "Some of these results are doubtful; see the notes after them.", "structure": {"cell": {"a": 5.653, "b": 7.84, "c": 11.24, "beta": 100.7}, "sites": [["C", "2a", 0.0257, 0, 0.3869], ["C", "2a", 0.1049, 0.3208, 0.0233], ["C", "2a", 0.1804, 0.4899, 0.2153], ["C", "2a", 0.1987, 0.5421, 0.5613], ["C", "2a", 0.2657, 0.3646, 0.5224], ["C", "2a", 0.2699, 0.2919, 0.6485], ["C", "2a", 0.2947, 0.3846, 0.1276], ["C", "2a", 0.4365, 0.7286, 0.7135], ["C", "2a", 0.4547, 0.4071, 0.7274], ["C", "2a", 0.4904, 0.4819, 0.0799], ["H", "2a", 0.0291, 0.7444, 0.9421], ["H", "2a", 0.0137, 0.4282, 0.9724], ["H", "2a", 0.0602, 0.0927, 0.3194], ["H", "2a", 0.0382, 0.4185, 0.2469], ["H", "2a", 0.0996, 0.6043, 0.1695], ["H", "2a", 0.1247, 0.3105, 0.4538], ["H", "2a", 0.1857, 0.9862, 0.4579], ["H", "2a", 0.1807, 0.6445, 0.495], ["H", "2a", 0.1871, 0.2425, 0.9618], ["H", "2a", 0.3131, 0.5302, 0.293], ["H", "2a", 0.2965, 0.1554, 0.6624], ["H", "2a", 0.3594, 0.8683, 0.2727], ["H", "2a", 0.3754, 0.0327, 0.8467], ["H", "2a", 0.4087, 0.5872, 0.023], ["H", "2a", 0.4244, 0.4128, 0.8204], ["H", "2a", 0.439, 0.3615, 0.4933], ["H", "2a", 0.4195, 0.8993, 0.9759], ["O", "2a", 0.0343, 0.3365, 0.6718], ["O", "2a", 0.333, 0.8573, 0.6685], ["O", "2a", 0.3925, 0.2239, 0.1855], ["N", "2a", 0.3954, 0.5717, 0.6646]], "relaxed_in": "r²SCAN+rVV10", "starting_structure": "a measured one from the Crystallography Open Database"}, "values": {"electron_mass_mₑ": 1.1, "electron_masses_by_direction_mₑ": {"at 24° from [10−1]": 0.98, "along b": 1.0, "at 13° from [101]": 1.5}, "electron_density_of_states_mass_mₑ": 1.1, "effective_density_of_conduction_states_at_300_K_per_cm3": 2.8e+19, "conduction_bottom_at": "Γ", "distance_to_the_next_conduction_band_eV": 0.43, "hole_mass_mₑ": 9.2, "hole_masses_by_direction_mₑ": {"along a": 3.5, "along b": 37, "normal to the ab plane": "over 50"}, "hole_density_of_states_mass_mₑ": 11, "effective_density_of_valence_states_at_300_K_per_cm3": 8.7e+20, "valence_top_at": "Γ", "distance_to_the_next_valence_band_eV": 0.0}, "ground_state": {"method": "r²SCAN+rVV10", "program": "dft", "energy_above_hull_meV_per_atom": 148, "magnetic_order": "none"}, "notes_on_the_results": {"notes": ["Holes, whose edge lies at Γ: 3.49 mₑ along a, 36.8 along b and 87 normal to the ab plane, with a harmonic mean of 9.22. Their density-of-states mass, with all bands and valleys, is 10.7 mₑ. At the edge's own wavevector, the next band lies 0.07 eV lower. Among the states within 0.1 eV of the edge, that vertical distance falls to zero.", "The remaining notes are on the crystal's structure and ground state.", "Its volume ends 6% smaller than in the measured structure from which it began. The calculation leaves out thermal and zero-point expansion."], "on_the_method": {"known_error": "We have no test on crystals of molecules or on bands as narrow as its holes', whose masses depend strongly on the functional, and whose real carriers often hop as small polarons."}}, "run_times": {"this_property": ["r²SCAN+rVV10 single point with band energies, 6 runs (62 atoms, 24 k-points): from 16 s (bands at 38 k-points) to 66 s (bands at 320 k-points) on 16 vCPUs, summing to 3.5 min.", "BoltzTraP2, band interpolation and Boltzmann transport (62 atoms, 5 bands, 347 irreducible k-points): 3 s on 4 vCPUs (Intel Xeon).", "Together these used 57 vCPU-minutes."]}}